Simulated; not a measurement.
{"formula": "SiC", "space_group": "P6_3mc", "property": "point defect", "of": {"defect": "As on C's site", "site": ["C", "2b", "1/3", "2/3", 0.4381]}, "method": {"name": "DD-RSH-CAM supercell at one k-point, with the atoms relaxed from where r²SCAN left them after a search in PBEsol, and corrected for its size, with r²SCAN's changes of energy in a larger supercell of 184 atoms", "program": "VASP 6.6.1, with our DFT code for the band gap and the permittivities, and pydefect 0.10.1 for the correction", "known_error": "This sort of defect wasn't checked systematically, but donors' levels deeper than 0.1 eV were 0.4 eV from measured ones on average, and anion vacancies' 0.2 eV; those tests had no larger supercell and no relaxation in the hybrid. This method failed a later check on impurities of many sorts, though it would have passed without the cases in Ge. It missed 6 of 24 measured levels, and we allowed at most a fifth. With each missed one put at a band edge, it was off by 19% of the gap on average, and a guess of mid-gap by 28%. That leaves out 82 more, which it hadn't settled or hadn't been run for. Of the 17 in hosts other than Ge it missed 3, and was off by 14%, against that guess's 25%."}, "notes": ["An element's sites are numbered in the order in which the structure lists them.", "The remaining notes are on the crystal's structure and ground state.", "A crystal with this formula and space group has been made, but this one began from another, predicted structure, and needn't have the same arrangement of atoms.", "The gap in r²SCAN is typically 20 to 30% too narrow, by our tests."], "caution": "Some of these results are doubtful; see the notes after them.", "structure": {"cell": {"a": 3.078, "c": 10.076}, "sites": [["Si", "2a", 0, 0, 0], ["Si", "2b", "1/3", "2/3", 0.2501], ["C", "2a", 0, 0, 0.1874], ["C", "2b", "1/3", "2/3", 0.4381]], "relaxed_in": "r²SCAN", "starting_structure": "a calculated one from the Alexandria database"}, "values": {"stable_charges": null, "transition_levels": null}, "ground_state": {"method": "r²SCAN", "program": "our DFT code", "energy_above_hull_meV_per_atom": 0, "magnetic_order": "none"}, "notes_on_the_results": {"notes": ["Charges from +1 to −1 were calculated, in a supercell of 96 atoms whose images lie 10.1 Å apart. There, at one mean-value k-point, away from Γ, VASP relaxed 22 defect structures with PBEsol, and then, with r²SCAN, the best at each charge that the defect held. A relaxation stops, often at its first step in the second functional, once it is predicted to gain under 4 meV more in the first or 8 meV in the second, and that gain is counted. One that runs out of steps may have up to 50 meV left. The size correction (after Kumagai and Oba) uses a static permittivity of 9.8 to 10.4 by axis. Each of two sites of C had its own search through the charges. The numbers here are for the site C2, on which the defect costs least in r²SCAN, to within 0.05 eV, at a charge of +1.", "VASP then relaxed the perfect cell and two of the defect's structures in DD-RSH-CAM, on the same lattice. The perfect cell's atoms hardly moved. The valence-band top is the perfect cell's highest level, moved by r²SCAN's step from its k-point to the true top, and the gap of 3.4 eV is DD-RSH-CAM's by our DFT code. DD-RSH-CAM's share of exact exchange falls from 100% at short range to 15% at long range, which is the inverse of the crystal's electronic permittivity, and is half way between at 0.3 Å.", "With r²SCAN, VASP also relaxed the states that are stable or nearly so in a larger supercell, of 184 atoms whose images lie 13.0 Å apart, and corrected them likewise. That changed their energies by −0.04 eV at +1. DD-RSH-CAM wasn't run in that cell, and its energies at those charges are given the same changes.", "Its levels in DD-RSH-CAM aren't settled, since at a charge of 0 a carrier has a wide orbital, which in so small a cell gains up to 0.3 eV too much by exchange with itself.", "Counting from the valence-band top, the study from r²SCAN's energies, in HSE06's gap of 3.1 eV, has (+1/0) shallow, about 0.049 eV from the conduction-band bottom by a hydrogen-like model.", "These further numbers aren't settled. By DD-RSH-CAM's own states, at +1 and 0, (+1/0) lies 0.23 eV below the conduction-band bottom. The energy of so spread an electron depends on the cell. At its one k-point, the perfect crystal's lowest empty level lies 0.46 eV above the conduction-band bottom, and the electron gains up to 0.27 eV by exchange with itself.", "The functionals r²SCAN and HSE06 agree that this defect can turn positive (a donor level), and that it is stable at a charge of +1 and 0. A level counts here however deep it is, and needn't dope the crystal. Further charges may be stable in each. The defect has no settled list of charges in DD-RSH-CAM. No level has a value in two of them. These results aren't independent: each hybrid starts from r²SCAN's structures and spins and tries no other charge, and r²SCAN takes HSE06's band edges.", "Across a series of dopants on C's site in this crystal, r²SCAN, HSE06 and DD-RSH-CAM mostly agree on the trend of the levels that all three give as values. Among 26 dopants, 612 pairs of those levels have the same charges and lie at least 5% of the gap apart in some functional, and all three put 551 of these pairs in the same order. That leaves out any level that one of them doesn't settle, on which they may agree less. On whether a dopant can turn positive, negative, both or neither anywhere in the gap, they agree for 20 of the 24 whose stable charges all three give."]}, "run_times": {"this_property": ["Our DFT code, r²SCAN DFPT permittivity and Born charges with their ground state (8 atoms, 192 k-points, further k-points of its own for the field's response): 10 s on 4 vCPUs (AMD EPYC).", "Our DFT code, RPA@r²SCAN dielectric matrix at one q-point with its ground state (8 atoms, 9 k-points, 742 empty bands, 150 eV screening cutoff): 9 s on 4 vCPUs (AMD EPYC).", "Our DFT code, DD-RSH-CAM single point (8 atoms, 192 k-points): 10 s on 16 vCPUs (AMD EPYC).", "Our DFT code, DD-RSH-CAM's screened stand-in single point with band energies (8 atoms, 192 k-points, bands at 2 k-points): 21 s on 16 vCPUs (AMD EPYC).", "Our DFT code, r²SCAN single point (8 atoms, 192 k-points): 10 s on 4 vCPUs (Intel Xeon).", "Our DFT code, HSE06 single point with band energies (8 atoms, 192 k-points, bands at 2 k-points): 10 s on 16 vCPUs (Intel Xeon).", "Our DFT code, r²SCAN single point with band energies (8 atoms, 300 k-points, bands at 4 k-points): 7 s on 4 vCPUs (Intel Xeon).", "Our DFT code, r²SCAN DFPT Γ-point phonons, permittivity and Born charges with their ground state (8 atoms, 192 k-points, further k-points of its own for the field's response): 13 s on 16 vCPUs (Intel Xeon).", "pydefect, finite-size charge corrections, 22 runs: 2 to 4 s each on 4 vCPUs (AMD EPYC), summing to 60 s.", "Its runs, timed or not, include those on the perfect crystal, and the semilocal search for the defect's structures."]}}